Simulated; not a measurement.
{"formula": "Y6Bi2Sb3Te", "space_group": "C2/m", "property": "Mössbauer parameters", "of": {"nucleus": "121Sb"}, "method": {"name": "r²SCAN+rVV10", "program": "dft", "known_error": "In our tests its isomer shifts missed 16 measured ones by 0.5 mm/s on average, and its quadrupole couplings missed 83 measured ones of various elements, three of them Sb's, by 10% in the median."}, "notes": ["The parameters are for atoms at rest. Velocities are for the γ ray of 37.13 keV. The coupling is eQVzz, for the ground level's tabulated quadrupole moment Q of −543 mb (Stone, IAEA, INDC(NDS)-0833, 2021). A site's number counts its element's sites in the structure's order.", "The isomer shift is against InSb, from the density at the nucleus by a straight line that is fitted to the measured shifts of 16 sites. In our tests that line put InSb itself at +0.47 mm/s, and not at zero. How well it ranks similar crystals hasn't been tested.", "Spin–orbit coupling is left out, which can move the gradients at and beside Bi, Sb and Te. In our tests it moved some heavy elements' by next to nothing, and Bi's in Bi₂Se₃ by over half."], "caution": "Some of these results are doubtful; see the notes after them.", "values": {"sites": {"Sb1": {"isomer_shift_mm_per_s": 1.61, "quadrupole_coupling_mm_per_s": 0.36, "Vzz_1e21_V_per_m2": -0.83, "asymmetry": 0.72, "Vzz_axis": "along b"}, "Sb2": {"isomer_shift_mm_per_s": 1.59, "quadrupole_coupling_mm_per_s": 0.22, "Vzz_1e21_V_per_m2": -0.51, "asymmetry": 0.07, "Vzz_axis": "at 44° to its shortest bond (to Y)"}}, "mean_isomer_shift_mm_per_s": 1.6}, "structure": {"cell": {"a": 19.154, "b": 4.395, "c": 8.788, "beta": 103.29}, "sites": [["Y", "4i", 0.1656, 0, 0.0862], ["Y", "4i", 0.1693, 0, 0.5811], ["Y", "4i", 0.4989, 0, 0.7571], ["Bi", "4i", 0.3339, 0, 0.168], ["Sb", "2a", 0, 0, 0], ["Sb", "4i", 0.3344, 0, 0.6662], ["Te", "2c", 0, 0, 0.5]], "relaxed_in": "r²SCAN+rVV10", "starting_structure": "a calculated one from the Alexandria database"}, "ground_state": {"method": "r²SCAN+rVV10", "program": "dft", "energy_above_hull_meV_per_atom": 3, "magnetic_order": "none"}, "notes_on_the_results": {"notes": ["At Sb1, a coarser mesh of k-points changes the quadrupole coupling by 0.06 mm/s.", "At Sb2, a coarser mesh of k-points changes the quadrupole coupling by 0.02 mm/s.", "By Löwdin's projections, Sb1's valence shell holds 1.52 s and 4.02 p electrons, of which the p orbital along the axis of Vzz holds 1.34 electrons, and the two across it 1.34 each on average; Sb2's valence shell holds 1.52 s and 4.04 p electrons, of which the p orbital along the axis of Vzz holds 1.34 electrons, and the two across it 1.35 each on average. These counts move charge from anions to cations, so they compare only between sites with like neighbours, and to about 0.03 electron. In our tests an imbalance of under 0.2 electron followed the gradient poorly. In a few test crystals an s electron was worth about −19 mm/s of shift, and a p electron +1."]}, "run_times": {"this_property": ["r²SCAN+rVV10 single point with electric field gradients, 2 runs (12 atoms): 24 s (288 k-points) and 37 s (600 k-points) on 16 vCPUs (AMD EPYC).", "r²SCAN+rVV10 single point (12 atoms, 288 k-points): 25 s on 16 vCPUs (AMD EPYC).", "Together these used 23 vCPU-minutes."]}}